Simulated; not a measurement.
{"formula": "Fe3Co3Si2", "space_group": "Pmmm", "property": "orbital make-up of the electronic states", "method": {"name": "r²SCAN, with Löwdin's projections of the states", "program": "our DFT code", "known_error": "In our tests on 61 crystals, our DFT code and VASP agreed within 0.05 eV on a centre and 1 point on a share nine times in ten, but another choice of orbitals often changes a share by 10 to 60% of itself, and typically moves a centre by 0.1 eV, or by 0.3 for an early metal's d and 0.7 for a metal's p."}, "notes": ["Our DFT code projects the states on free atoms' orbitals, made orthogonal by Löwdin's method, and our own script averages over energy, so counts and shares are approximate.", "A shell's centre is the mean energy of the middle 80% of its filled states, over all its element's atoms, and its marks are the means around their 10% and 90% points. Its count includes its share of the bonds, so a formally empty shell has one too.", "Energies are from the Fermi level, and states are counted down to −12 eV, or −17 for Si 3p. A shell may have gaps between its marks, so its centre is a mean and needn't be a level. Weight in a distant band can pull a mark far out, and the centre too.", "Densities of states are of both spins, and are converged to about 5%, except beside narrow peaks and in dips. Those at the Fermi level are averaged over about 0.1 eV, so beside a steep edge they take in its tail.", "The rest of the states lies in shells that aren't named, such as most elements' outer s, or in no orbital, as between the atoms. Most metals' empty p shells aren't projected on, so their neighbours' counts and shares take in part of that weight.", "The remaining notes are on the crystal's structure and ground state.", "r²SCAN puts the magnetic metals Cr, Fe and Co too low in energy beside many of their compounds, so one that has been made can seem unstable, most of all where that element is among its competing phases.", "r²SCAN can give a metal moments that are too large, or that the real one lacks, and can choose the wrong order."], "caution": "The crystal's structure or ground state is in some doubt; see the notes after the results.", "structure": {"cell": {"a": 3.926, "b": 3.915, "c": 5.682}, "sites": [["Fe", "1a", 0, 0, 0], ["Fe", "2s", 0.5, 0, 0.2488], ["Co", "1c", 0, 0, 0.5], ["Co", "1f", 0.5, 0.5, 0], ["Co", "1h", 0.5, 0.5, 0.5], ["Si", "2r", 0, 0.5, 0.2487]], "relaxed_in": "r²SCAN", "starting_structure": "a calculated one from the Alexandria database"}, "values": {"filled_shells": {"Fe 3d": {"electrons_per_atom": 6.8, "centre_eV": -2.92, "lower_mark_eV": -5.3, "upper_mark_eV": -0.9}, "Co 3d": {"electrons_per_atom": 7.9, "centre_eV": -2.51, "lower_mark_eV": -4.8, "upper_mark_eV": -0.9}, "Si 3p": {"electrons_per_atom": 3.1, "centre_eV": -5.03, "lower_mark_eV": -8.0, "upper_mark_eV": -1.9}}, "states_at_the_fermi_level_per_eV_per_atom": 0.26, "mean_states_per_eV_per_atom_in_ranges_from_the_fermi_level": {"−1.5 to 0 eV": 0.87, "−0.3 to 0 eV": 0.31, "0 to 0.3 eV": 0.24, "0 to 1.5 eV": 0.61}, "shares_at_the_fermi_level_percent": {"Fe 3d": 35, "Co 3d": 31, "Si 3p": 17, "the rest": 17}, "states_at_the_fermi_level_per_eV_per_atom_of_its_element": {"Fe 3d": 0.24, "Co 3d": 0.22, "Si 3p": 0.18}}, "ground_state": {"method": "r²SCAN", "program": "our DFT code", "energy_above_hull_meV_per_atom": 65, "magnetic_order": "ferromagnetic"}, "notes_on_the_results": {"notes": ["Within 1.5 eV of the Fermi level the density of states, per eV and atom and averaged over about 0.1 eV, is highest (1.38) at −1.15 eV. Within 1.5 eV of the Fermi level it is lowest (0.24) at +0.15 eV.", "The remaining notes are on the crystal's structure and ground state.", "The crystal lies 65 meV per atom above another structure of this formula, one from the Materials Project in space group R3m."]}, "run_times": {"this_property": ["Our DFT code, r²SCAN single point with density of states (8 atoms, 486 k-points, 3,468-point k-mesh for the density of states, spin-polarised): 34 s on 16 vCPUs (AMD EPYC)."]}}